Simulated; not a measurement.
{"formula": "LaZn3", "space_group": "Pmmn", "property": "optical response and colour of a metal", "method": {"name": "r²SCAN", "program": "dft", "known_error": "In our tests on 21 metals, its reflectance near 633 nm missed the measured one by 4 percentage points in the median, but by 19 to 28 in copper, TiN and AuAl₂, and in an earlier test by 38 in VN."}, "notes": ["The spectrum is that of independent particles, without local fields or spin–orbit coupling. The free electrons' damping isn't calculated, but taken as 0.1 eV. The transitions between bands are smeared by 0.1 eV, and their lifetimes, which would smooth peaks and dips, are left out.", "A reflectance is a flat surface's at normal incidence, and the colour is that of its mirror reflection in daylight. They and ε are means over polarisations. The film is free-standing and has that mean ε, and the sunlight is AM1.5G. The sphere is far smaller than the wavelength, and a value for a range is a mean over photon energy.", "r²SCAN misplaces the f levels of La, so the transitions from or to them are unreliable.", "The lowest plasmon is taken as the first energy at which ε₁ rises through zero with an ε₂ under 2, or under 5 if that zero is sharp. The strongest peak of energy loss can lie far higher. Over 8 eV ε₁ often grazes zero, so the plasmon can be many eV wide, and another zero could have counted. Its energy hasn't been tested against measurement."], "caution": "The crystal's structure or ground state is in some doubt; see the notes after the results.", "structure": {"origin_choice": 2, "cell": {"a": 4.285, "b": 6.479, "c": 5.98}, "sites": [["La", "2a", 0.25, 0.25, 0.1138], ["Zn", "2b", 0.25, 0.75, 0.3153], ["Zn", "4e", 0.25, 0.0334, 0.6269]], "relaxed_in": "r²SCAN", "starting_structure": "a calculated one from the Alexandria database"}, "values": {"unscreened_plasma_energy_of_free_electrons_eV": 3.93, "least_unscreened_plasma_energy_over_polarisations_eV": 2.17, "polarisation_of_plasmon_and_onset": "along b", "lowest_plasmon_eV": 11.88, "interband_onset_eV": null, "reflectance_percent": {"450 nm": 58, "550 nm": 58, "633 nm": 56, "650 nm": 55}, "permittivity_at_633_nm": {"ε1": -1.4, "ε2": 19}, "interband_ε2": {"0.5 eV": 61, "0.75 eV": 45, "1 eV": 39, "1.25 eV": 33, "1.5 eV": 21, "2 eV": 19, "3 eV": 9.3, "5 eV": 6.9}, "plasmonic_quality_−ε1/ε2_at_633_nm": 0.07, "colour_CIELAB": {"L*": 81, "a*": -1, "b*": 0, "C*": 1}, "sunlight_absorbed_by_an_opaque_piece_percent": 38, "daylight_through_a_10_nm_film_percent": 24, "width_of_hyperbolic_range_eV": 0.0, "absorption_of_a_small_sphere_in_water_um2_per_um3": {"400 to 700 nm": 19, "700 to 1350 nm": 4.9}, "mean_interband_ε2_from_800_to_2500_nm": 39}, "ground_state": {"method": "r²SCAN", "program": "dft", "energy_above_hull_meV_per_atom": 41, "magnetic_order": "none"}, "notes_on_the_results": {"notes": ["The free electrons' plasma energy is 3.93 eV (4.5 along a, 4.6 along b and 2.2 along c). The plasmon is given for light polarised along b, where the crystal conducts best. That polarisation's ε₁ first rises through zero at 3.52 eV, but with an ε₂ of 6.9 that is too damped to count as a plasmon. The lowest zero that is sharp, or has little loss, is the plasmon at 11.88 eV.", "Up to 8 eV, the mean ε₂ of the transitions between bands has a local peak of 11 at 3.8 eV. For light polarised along b, the ε₂ of the transitions between bands is already over 1 at 0.3 eV, the lowest energy that is looked at, so no onset is given. A clear window, in which it stays under 1 just above the plasmon, is looked for only where the plasmon lies under 5 eV.", "At 633 nm, by axis, ε is −4.7 + 17i along a, −4.7 + 18i along b and 5.3 + 22i along c. Depending on the polarisation, it reflects 57% along a, 58% along b and 52% along c, a contrast of 6 points.", "Between 0.5 and 5 eV, a small sphere of it in water absorbs with its most prominent peak at 3.24 eV, where its cross-section for each volume is 45 μm² per μm³ and ε is −3.4 + 6.5i for the polarisation that absorbs most. By 5 eV that cross-section has risen further, to 77. The sphere's plasmon needs ε₁ near −3.5 and a small ε₂.", "From 0.66 eV to 2.33 eV, ε₁ is negative for one polarisation and positive for another, and that is the widest of several such stretches. But to count as hyperbolic it has to be larger in size than ε₂ in both, and no such range is 0.05 eV wide. Within that stretch it comes nearest at 1.84 eV, where ε is −6.2 + 16i along a, −6.6 + 16i along b and 6.5 + 21i along c.", "The remaining notes are on the crystal's structure and ground state.", "Another structure of this formula, one built by analogy with a form of PrZn₃, in space group Cmcm, lies 20 meV per atom below the crystal."]}, "run_times": {"this_property": ["r²SCAN single point with independent-particle optics (8 atoms, 350 k-points, 175-point k-mesh for the optics, 120 bands, k·p interpolation between the k-points): 2.4 min on 4 vCPUs (Intel Xeon)."]}}